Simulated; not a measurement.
{"formula": "GaSbS3", "space_group": "P2_1/c", "property": "effective masses", "method": {"name": "r²SCAN+rVV10 without spin–orbit coupling or phonons, as the bare bands' conductivity masses, averaged over each edge's carriers at 300 K", "program": "The DFT code and BoltzTraP2 26.3.1", "known_error": "In our tests against HSE06 with spin–orbit coupling, r²SCAN's mean masses were 8% off for the electrons of 12 semiconductors and 13% off for the holes of nine, which were mostly too light."}, "notes": ["A carrier's mass is the harmonic mean over directions.", "The distance to the next band is the least at one k-point, among the states within 0.1 eV of the edge.", "Spin–orbit coupling on its heavy atoms can change the masses markedly.", "Coordinates of k are in the reciprocal axes of the conventional cell.", "The remaining notes are on the crystal's structure and ground state.", "The gap in r²SCAN+rVV10 is typically 20 to 30% too narrow, by our tests."], "caution": "The crystal's structure or ground state is in some doubt; see the notes after the results.", "structure": {"cell": {"a": 8.547, "b": 6.133, "c": 10.462, "beta": 117.97}, "sites": [["Ga", "4e", 0.0899, 0.2412, 0.0622], ["Sb", "4e", 0.2882, 0.7271, 0.7732], ["S", "4e", 0.0252, 0.0754, 0.8446], ["S", "4e", 0.195, 0.5977, 0.0273], ["S", "4e", 0.367, 0.1452, 0.2378]], "relaxed_in": "r²SCAN+rVV10", "starting_structure": "a calculated one from the Alexandria database"}, "values": {"electron_mass_mₑ": 0.97, "electron_masses_by_direction_mₑ": {"along b": 0.71, "normal to the bc plane": 0.85, "along c": 2.0}, "electron_density_of_states_mass_mₑ": 2.3, "effective_density_of_conduction_states_at_300_K_per_cm3": 8.9e+19, "conduction_bottom_at": "near k = (0.5, 0.44, 0)", "distance_to_the_next_conduction_band_eV": 0.0, "hole_mass_mₑ": 1.2, "hole_masses_by_direction_mₑ": {"at 20° from [101]": 0.95, "along b": 1.3, "at 7° from [10−1]": 1.6}, "hole_density_of_states_mass_mₑ": 1.8, "effective_density_of_valence_states_at_300_K_per_cm3": 5.9e+19, "valence_top_at": "near k = (0.07, 0.01, −0.19)", "distance_to_the_next_valence_band_eV": 0.03}, "ground_state": {"method": "r²SCAN+rVV10", "program": "dft", "energy_above_hull_meV_per_atom": 79, "magnetic_order": "none"}, "notes_on_the_results": {"notes": ["The remaining notes are on the crystal's structure and ground state.", "Another structure of this formula, one built by analogy with a form of InSbS₃, in space group Pnma, lies 45 meV per atom below the crystal."]}, "run_times": {"this_property": ["r²SCAN+rVV10 single point with band energies, 6 runs (20 atoms, 24 k-points): from 9 s (bands at 39 k-points) to 35 s (bands at 320 k-points) on 16 vCPUs (AMD EPYC), summing to 2.4 min.", "r²SCAN+rVV10 single point with band energies (20 atoms, 24 k-points, bands at 2 k-points): 16 s on 4 vCPUs (Intel Xeon).", "BoltzTraP2, band interpolation and Boltzmann transport (20 atoms, 9 bands, 771 irreducible k-points): 23 s on 4 vCPUs (AMD EPYC).", "Together these used 41 vCPU-minutes."]}}